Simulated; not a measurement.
{"formula": "InCm2SbO7", "space_group": "Imma", "property": "band gap", "method": {"name": "HSE06, without phonons or spin–orbit coupling, but for the values that name the coupling", "program": "dft", "known_error": "We have no test on such magnets, and in our tests on four magnetic dioxides of actinides HSE06 missed the measured gap by 0.3 eV on average."}, "notes": ["The least direct gap is taken within one spin.", "HSE06's band edges were sought on its k-mesh, at points where the ground state's bands lie at or near their edges, and where its own levels pointed to a narrower gap. So a place that symmetry doesn't fix is usually taken from those bands, and is only rough.", "That is with the moments along c, and is only an estimate, since a magnet's band edges may be other states in the two methods.", "Coordinates of k are in the reciprocal axes of the conventional cell.", "The remaining notes are on the crystal's structure and ground state.", "Nearly all the compounds of Cm from which the hull is built are copies of like elements' compounds, so a missing competing phase is likelier than usual.", "r²SCAN can choose the wrong magnetic order, or give one to a crystal that really has none."], "values": {"band_gap_eV": 3.29, "gap_type": "between opposite spins", "valence_top_at": "near k = (0.62, 0, 0)", "conduction_bottom_at": "Γ", "least_direct_gap_eV": 3.45, "least_direct_gap_at": "Γ", "band_gap_with_spin_orbit_eV": 2.99}, "structure": {"cell": {"a": 7.428, "b": 7.583, "c": 10.604}, "sites": [["In", "4c", 0.25, 0.25, 0.25], ["Cm", "4a", 0, 0, 0], ["Cm", "4d", 0.25, 0.25, 0.75], ["Sb", "4b", 0, 0, 0.5], ["O", "4e", 0, 0.25, 0.1504], ["O", "4e", 0, 0.25, 0.5649], ["O", "4e", 0, 0.25, 0.8724], ["O", "16j", 0.1967, 0.0277, 0.376]], "relaxed_in": "r²SCAN", "starting_structure": "a guess, made by putting other elements into another crystal's structure, with its cell estimated from like compounds, by learned potentials and a fit to DFT's volumes"}, "ground_state": {"method": "r²SCAN", "program": "dft", "energy_above_hull_meV_per_atom": 0, "band_gap_eV": 2.07, "band_gap_with_spin_orbit_eV": 1.77, "magnetic_order": "ferrimagnetic"}, "notes_on_the_results": {"notes": ["The valence top is in the spin of the positive moments, and the conduction bottom in the other.", "The gap with spin–orbit coupling is HSE06's, less the 0.30 eV that the coupling takes from the gap in r²SCAN on this structure.", "The remaining notes are on the crystal's structure and ground state.", "Its opposed Cm moments are equal, as in an antiferromagnet, and it counts as ferrimagnetic only because no symmetry relates their sites."]}, "run_times": {"this_property": ["HSE06 single point with band energies (22 atoms, 3×3×3 k-mesh, bands at 7 k-points, spin-polarised): 7.5 min on 16 vCPUs (Intel Xeon)."]}}